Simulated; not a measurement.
{"formula": "SrCa14Mg", "space_group": "P4/mmm", "property": "electric field gradients and quadrupole couplings", "method": {"name": "r²SCAN", "program": "dft", "known_error": "In our tests on 74 crystals, 83 quadrupole couplings of various elements lay typically 10% from the measured ones, and within 25% four times in five, though small ones can be far off."}, "notes": ["The gradients are for atoms at rest. Vzz is the tensor's principal value of largest size. A coupling is the size of eQVzz/h, for the isotope's tabulated quadrupole moment Q (Stone, IAEA, INDC(NDS)-0833, 2021). A site's number counts its element's sites in the structure's order."], "caution": "Some of these results are doubtful; see the notes after them.", "structure": {"cell": {"a": 7.897, "c": 10.873}, "sites": [["Sr", "1a", 0, 0, 0], ["Ca", "1b", 0, 0, 0.5], ["Ca", "1d", 0.5, 0.5, 0.5], ["Ca", "2e", 0, 0.5, 0.5], ["Ca", "2f", 0, 0.5, 0], ["Ca", "8r", 0.2576, 0.2576, 0.2456], ["Mg", "1c", 0.5, 0.5, 0]], "relaxed_in": "r²SCAN", "starting_structure": "a calculated one from the Alexandria database"}, "values": {"sites": {"Sr": {"Vzz_1e21_V_per_m2": -0.17, "asymmetry": 0.0, "isotope": "87Sr", "quadrupole_coupling_size_MHz": 1.29, "highest_NQR_line_MHz": 0.214}, "Ca1": {"Vzz_1e21_V_per_m2": -0.05, "asymmetry": 0.0, "isotope": "43Ca", "quadrupole_coupling_size_MHz": 0.048, "highest_NQR_line_MHz": 0.01}, "Ca2": {"Vzz_1e21_V_per_m2": 0.0}, "Ca3": {"Vzz_1e21_V_per_m2": 0.4, "asymmetry": 0.69, "isotope": "43Ca", "quadrupole_coupling_size_MHz": 0.396, "highest_NQR_line_MHz": 0.081}, "Ca4": {"Vzz_1e21_V_per_m2": 0.4, "asymmetry": 0.53, "isotope": "43Ca", "quadrupole_coupling_size_MHz": 0.391, "highest_NQR_line_MHz": 0.081}, "Ca5": {"Vzz_1e21_V_per_m2": 0.13, "asymmetry": 0.14, "isotope": "43Ca", "quadrupole_coupling_size_MHz": 0.128, "highest_NQR_line_MHz": 0.027}, "Mg": {"Vzz_1e21_V_per_m2": -0.04}}}, "ground_state": {"method": "r²SCAN", "program": "dft", "energy_above_hull_meV_per_atom": 32, "magnetic_order": "none"}, "notes_on_the_results": {"notes": ["At Mg, a coarser mesh of k-points changes the gradient by 28%.", "At Ca2, Vzz is under 0.005 in size, and is counted as zero.", "At Sr, Ca1, Ca3, Ca4 and Ca5, a coarser mesh of k-points may change the gradient by up to a quarter, or by 0.04 × 10²¹ V/m² where it is small.", "At Mg the asymmetry comes out as 0.00, with Vzz along c, and 25Mg's coupling and highest NQR line as 0.179 and 0.054 MHz. Only Vzz is given as a value, and it shows only that the gradient is near zero, since in a metal so small a one may be mostly the k-mesh's noise."]}, "run_times": {"this_property": ["r²SCAN single point with electric field gradients, 2 runs (16 atoms): 11 s (256 k-points) and 11 s (150 k-points) on 16 vCPUs (AMD EPYC)."]}}